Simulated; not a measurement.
{"formula": "LiCa4Ag3", "space_group": "Pmm2", "property": "orbital make-up of the electronic states", "method": {"name": "r²SCAN, with Löwdin's projections of the states", "program": "our DFT code", "known_error": "In our tests on 61 crystals, our DFT code and VASP agreed within 0.05 eV on a centre and 1 point on a share nine times in ten, but another choice of orbitals often changes a share by 10 to 60% of itself, and typically moves a centre by 0.1 eV, or by 0.3 for an early metal's d and 0.7 for a metal's p."}, "notes": ["Our DFT code projects the states on free atoms' orbitals, made orthogonal by Löwdin's method, and our own script averages over energy, so counts and shares are approximate.", "A shell's centre is the mean energy of the middle 80% of its filled states, over all its element's atoms, and its marks are the means around their 10% and 90% points. Its count includes its share of the bonds, so a formally empty shell has one too.", "Energies are from the Fermi level, and states are counted down to −12 eV. A shell may have gaps between its marks, so its centre is a mean and needn't be a level. Weight in a distant band can pull a mark far out, and the centre too.", "Densities of states are of both spins, and are converged to about 5%, except beside narrow peaks and in dips. Those at the Fermi level are averaged over about 0.1 eV, so beside a steep edge they take in its tail.", "The empty d shell of Ca is projected on for the shares, and not for the counts.", "The d shell of Ca is wide enough to take in part of the neighbours' states, so its weight at the Fermi level can be too high."], "caution": "Some of these results are doubtful; see the notes after them.", "structure": {"cell": {"a": 4.205, "b": 4.572, "c": 11.51}, "sites": [["Li", "1a", 0, 0, 0], ["Ca", "1a", 0, 0, 0.3057], ["Ca", "1b", 0, 0.5, 0.5807], ["Ca", "1c", 0.5, 0, 0.7876], ["Ca", "1d", 0.5, 0.5, 0.0866], ["Ag", "1b", 0, 0.5, 0.8699], ["Ag", "1c", 0.5, 0, 0.5137], ["Ag", "1d", 0.5, 0.5, 0.3671]], "relaxed_in": "r²SCAN", "starting_structure": "a calculated one from the Alexandria database"}, "values": {"filled_shells": {"Ag 4d": {"electrons_per_atom": 9.9, "centre_eV": -5.08, "lower_mark_eV": -5.6, "upper_mark_eV": -4.6}}, "states_at_the_fermi_level_per_eV_per_atom": 0.6, "mean_states_per_eV_per_atom_in_ranges_from_the_fermi_level": {"−1.5 to 0 eV": 0.42, "−0.3 to 0 eV": 0.53, "0 to 0.3 eV": 0.6, "0 to 1.5 eV": 0.84}, "shares_at_the_fermi_level_percent": {"Ca 3d": 47, "Ag 4d": 2, "the rest": 52}, "states_at_the_fermi_level_per_eV_per_atom_of_its_element": {"Ca 3d": 0.56, "Ag 4d": 0.025}}, "ground_state": {"method": "r²SCAN", "program": "our DFT code", "energy_above_hull_meV_per_atom": 21, "magnetic_order": "none"}, "notes_on_the_results": {"notes": ["Within 1.5 eV of the Fermi level the density of states, per eV and atom and averaged over about 0.1 eV, is highest (1.11) at +1.35 eV. Within 1.5 eV of the Fermi level it is lowest (0.33) at −0.90 eV.", "The rest of the states lies in shells that aren't named, such as most elements' outer s, or in no orbital, as between the atoms. At the Fermi level it is so large that the named shells are a poor description. Most metals' empty p shells aren't projected on, so their neighbours' counts and shares take in part of that weight."]}, "run_times": {"this_property": ["Our DFT code, r²SCAN single point with density of states, 2 runs (8 atoms, 216 k-points, 1,344-point k-mesh for the density of states): 56 to 59 s each on 16 vCPUs (Intel Xeon).", "Of these, the runs added for the analysis of the shells (methods run: r²SCAN) used 16 vCPU-minutes.", "Of these, the runs added for the analysis of the Fermi level (methods run: r²SCAN) used 15 vCPU-minutes.", "A calculation may also rest on runs that weren't added for it."]}}